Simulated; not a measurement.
{"formula": "Gd(SeO3)F", "space_group": "P-1", "property": "Mössbauer parameters", "of": {"nucleus": "155Gd"}, "method": {"name": "r²SCAN", "program": "dft", "known_error": "In our tests its isomer shifts missed 17 measured ones by 0.02 mm/s on average, of a range of 0.7."}, "notes": ["The parameters are for atoms at rest. Velocities are for the γ ray of 86.5 keV. The coupling is eQVzz, for the ground level's tabulated quadrupole moment Q of +1270 mb (Stone, IAEA, INDC(NDS)-0833, 2021).", "The isomer shift is against a source in SmPd₃, from the density at the nucleus by a straight line that is fitted to the measured shifts of 17 sites. Thirteen of those sites are in closely related silicides, and none is in an oxide. In our tests on three metals, Vzz was 0.4 to 1.6 times the measured one.", "Spin–orbit coupling is left out, which can move the gradients at and beside Gd. In our tests it moved some heavy elements' by next to nothing, and Bi's in Bi₂Se₃ by over half.", "The gradients are those of the magnetic state, whose order, uneven filling of the orbitals or slight distortion can give a site a gradient or an asymmetry that the structure's symmetry forbids.", "Where the asymmetry is near 1, the signs and Vzz's axis say little.", "The remaining notes are on the crystal's structure and ground state.", "The gap in r²SCAN is typically 20 to 30% too narrow, by our tests.", "r²SCAN can choose the wrong magnetic order, or give one to a crystal that really has none."], "caution": "The crystal's structure or ground state is in some doubt; see the notes after the results.", "structure": {"cell": {"a": 4.45, "b": 6.591, "c": 7.055, "alpha": 92.57, "beta": 95.08, "gamma": 96.82}, "sites": [["Gd", "2i", 0.0434, 0.1385, 0.2581], ["Se", "2i", 0.1813, 0.3547, 0.779], ["O", "2i", 0.0133, 0.1842, 0.9281], ["O", "2i", 0.085, 0.4917, 0.269], ["O", "2i", 0.1233, 0.1781, 0.5878], ["F", "2i", 0.4558, 0.8368, 0.76]], "relaxed_in": "r²SCAN", "starting_structure": "a guess, made by putting other elements into another crystal's structure, and relaxing or resizing it with learned potentials"}, "values": {"sites": {"Gd": {"isomer_shift_mm_per_s": 0.56, "quadrupole_coupling_mm_per_s": 1.51, "Vzz_1e21_V_per_m2": 3.44, "asymmetry": 0.87, "Vzz_axis": "at 52° to its shortest bond (to F)"}}}, "ground_state": {"method": "r²SCAN", "program": "dft", "energy_above_hull_meV_per_atom": 26, "magnetic_order": "ferromagnetic", "kind_of_order_is_decided_in_this_method": false}, "notes_on_the_results": {"notes": ["No hyperfine field is given, since in our tests at Eu and Gd its contact part was 3 to 8 times the whole measured field.", "The remaining notes are on the crystal's structure and ground state.", "Another structure of this formula, one built by analogy with a form of HoSeO₃F, in space group P2_1/c, lies 18 meV per atom below the crystal.", "The magnetic order is undecided, since the lowest states are too close to rank with confidence.", "The gap depends on the order: in r²SCAN and on the same k-points, another state, with opposed spins and no net moment, has a gap that is 0.09 eV wider."]}, "run_times": {"this_property": ["r²SCAN single point with electric field gradients (12 atoms, 210 k-points, spin-polarised): 31 s on 16 vCPUs (AMD EPYC)."]}}